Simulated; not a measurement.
{"property": "cleavage", "host": "RuAl", "host_structure": "B2", "plane": "(3 1 1)", "series": ["The cleavage of B2 RuAl", "The cleavage of B2 crystals on (3 1 1)"], "definition": "The work of separation is the energy to part the crystal at a cut, per unit area, and so is the sum of the two new faces' energies. The rigid one moves the two sides apart with no atom relaxed, and the traction is its slope with the opening. The cut is the one with the lowest relaxed work that was found in the plane's own cell, and the lowest work also counts any wider cell that was searched. Griffith's toughness is the stress intensity at which a sharp mode-I crack on this plane releases the lowest work, by anisotropic elasticity in plane strain. It is given as a range over the directions of the crack's front. It leaves out lattice trapping and plastic flow, so a ductile metal's real toughness is far higher. The z axis is the plane's normal, so a slab's upper face is (3 1 1).", "method": "r²SCAN in VASP 6.6.1 (a patched build), on 36 atoms that are 16.2 Å thick, in a cell of 4.22 × 7.30 Å at 73°, with about 12.5 Å of vacuum once they're apart. The learned potential PET-MAD ranked 2 cuts of the plane's own cell, and searched the lowest for other forms, in 116 relaxations from shakes and bursts of heat. No wider cell was searched. r²SCAN then relaxed the starts that are listed, and every value and structure here is DFT's. No atom was added or removed, and a reconstruction of a longer period would be missed. Proposed forms in which a layer peels off were left out, since in a metastable crystal they begin another phase. So were clean faces on which the search's heat or hard shakes had put an atom on another element's site, or sunk one metal below another, which takes diffusion. The slab's middle, with 10 of its atoms, was held as in the crystal. The rest was relaxed on 27 k-points, and the energy is on 72 k-points, with Methfessel–Paxton smearing of 0.2 eV and, where its faces differ, a dipole correction. A relaxation had that only if the slab has a gap and its two vacuum levels differ by over 1 eV. The closed cell has the same points in the plane, and its cut was opened by lengthening its third vector, with fewer points along that as it opens, which can move the curve's tail by up to 3% of the work. All values are from plane waves to 600 eV and the PAW datasets Ru_sv_GW and Al. Stresses were corrected for the basis's Pulay stress. Moments, parallel on each face, were tried on any d elements among the atoms that lose bonds. A magnetic state is given if it's over 4 meV lower, so where moments are just setting in, a traction can be too high by a few per cent of the peak. PBEsol, RPBE and r²SCAN+rVV10 repeated the key energies, and the traction at r²SCAN's peak, as single points on its structures, strained to their own lattices, but for r²SCAN+rVV10, which is on r²SCAN's. The other functionals had the starting moments of r²SCAN's magnetic states, and tried no others. Bader's charges are from critic2. Neighbours are listed out to 3.15 Å, or to 1.22 times the nearest one's distance if that is more, and gaps are those on the k-mesh. There is no spin–orbit coupling, zero-point motion or temperature.", "known_errors": "The main method missed its check against published measurements, most of them taken from abstracts or at second hand: Griffith's toughness was off by 64% (1.3 MPa√m) at the median of 12 measured planes of metallic crystals, and too low in 9, as plastic flow adds to the real one, and the order was right in 60% of the pairs whose measurements differ by over 30%. The plane of lowest toughness was one that is seen to cleave most readily in 36 of 47 crystals. In a sample of planes, a finer k-mesh or a thicker slab moved the work by under 1%, but by 3% where a face reconstructs deeply. Single points in a second code, our DFT code, on the same structures gave most works within 2%, and all within about 4%. With dispersion a slab still attracts its images: twice the vacuum raised such functionals' works by up to 0.013 J/m², which is 3% of a layered crystal's. A harder search of the wider cells was then added wherever a wider form competes, except in metallic elements, but such a plane may have a still lower one. The traction is that of the cut of the lowest rigid work, and on the learned potential another cut's peak is over 10% lower in 4% of planes.", "doubts": ["Some of these results are doubtful; see the notes after them."], "rigid_work_of_separation_J_per_m2": {"r2SCAN": 5.98, "PBEsol": 6.23, "RPBE": 5.14, "r2SCAN+rVV10": 6.56}, "relaxed_work_of_separation_J_per_m2": {"r2SCAN": 5.64, "PBEsol": 5.88, "RPBE": 4.85, "r2SCAN+rVV10": 6.21}, "agreement_on_the_lowest_work": "The methods span 1.36 J/m², or 24% of their mean size.", "peak_traction_GPa": {"r2SCAN": 36.3, "PBEsol": 35.9, "RPBE": 31.0, "r2SCAN+rVV10": 37.6}, "agreement_on_the_traction": "The methods span 6.6 GPa, or 19% of their mean size.", "opening_at_the_peak_r2SCAN_ang": 0.6, "Griffith_toughness_r2SCAN_MPa_sqrt_m": [1.33, 1.35], "stiffness_along_the_normal_r2SCAN_GPa": 371, "cut": {"bonds_broken_in_the_cell": "12 Ru–Al of 2.58 Å, 5 Al–Al of 2.98 Å, 5 Ru–Ru of 2.98 Å", "outermost_atoms": "1 Ru on the upper face and 1 Al on the lower", "gap_between_its_atomic_planes_ang": 0.45, "bonds_broken_per_nm2": 74.6, "rigid_work_per_broken_bond_r2SCAN_eV": 0.5}, "perfect_crystal_r2SCAN": {"space_group": "Pm-3m (221)", "conventional_cell_to_which_the_indices_refer": {"a_ang": 2.981}, "atoms": [{"element": "Al", "neighbours_ang": "8 Ru at 2.582, 6 Al at 2.981", "bader_charge_e": 2.05}, {"element": "Ru", "neighbours_ang": "8 Al at 2.582, 6 Ru at 2.981", "bader_charge_e": -2.05}]}, "rigid_opening_r2SCAN": {"columns": ["opening_ang", "energy_J_per_m2", "traction_GPa", "largest_moment_muB"], "rows": ["0 | 0.0 | 0.06 | –", "0.15 | 0.147 | 18.2 | –", "0.3 | 0.508 | 29.0 | –", "0.45 | 0.99 | 34.6 | –", "0.6 | 1.525 | 36.3 | –", "0.8 | 2.238 | 34.9 | 0.53", "1.05 | 3.049 | 30.7 | 0.69", "1.4 | 3.986 | 23.0 | 0.82", "1.9 | 4.888 | 13.6 | 0.9", "2.6 | 5.533 | 5.89 | 0.98", "3.6 | 5.864 | 1.68 | 1.01", "apart | 5.978 | – | 1.01"]}, "starts_on_the_coarser_mesh_r2SCAN": [{"start": "the rigid cut", "work_J_per_m2": 5.64}, {"start": "the rigid cut", "cut": {"bonds_broken_in_the_cell": "14 Ru–Al of 2.58 Å, 5 Al–Al of 2.98 Å, 5 Ru–Ru of 2.98 Å", "outermost_atoms": "1 Ru on the upper face and 1 Al on the lower", "shape": "the sides interlock by 0.45 Å"}, "work_J_per_m2": 6.01}, {"start": "a trial of moments", "work_J_per_m2": 5.64, "ended": "as the one given"}, {"start": "a shake of the best", "work_J_per_m2": 5.64}], "relaxed_slab_r2SCAN": {"work_function_eV": {"upper_face": 4.44, "lower_face": 4.26}, "moment_muB_per_cell": 1.25, "outermost_atoms_of_the_upper_face": [{"element": "Ru", "depth_ang": 0.0, "moved_outwards_ang": -0.26, "moved_sideways_ang": 0.63, "neighbours_ang": "1 Al at 2.335, 2 Ru at 2.431, 2 Al at 2.789, 1 Ru at 3.060", "bader_charge_e": -0.71, "moment_muB": -0.02}, {"element": "Al", "depth_ang": 0.32, "moved_outwards_ang": -0.13, "moved_sideways_ang": 0.16, "neighbours_ang": "2 Ru at 2.442, 1 Ru at 2.491, 1 Ru at 2.637, 1 Al at 2.816, 2 Al at 2.938", "bader_charge_e": 1.48, "moment_muB": 0.0}, {"element": "Ru", "depth_ang": 0.62, "moved_outwards_ang": 0.02, "moved_sideways_ang": 0.23, "neighbours_ang": "2 Ru at 2.431, 1 Al at 2.535, 1 Al at 2.637, 2 Al at 2.698, 1 Al at 2.721, 1 Ru at 2.929, 2 Ru at 3.009", "bader_charge_e": -0.99, "moment_muB": 0.0}, {"element": "Al", "depth_ang": 1.12, "moved_outwards_ang": -0.03, "moved_sideways_ang": 0.18, "neighbours_ang": "2 Ru at 2.503, 1 Ru at 2.517, 1 Ru at 2.535, 1 Ru at 2.630, 2 Ru at 2.789, 1 Al at 2.848, 2 Al at 2.938", "bader_charge_e": 1.84, "moment_muB": 0.0}, {"element": "Ru", "depth_ang": 1.39, "moved_outwards_ang": 0.15, "moved_sideways_ang": 0.14, "neighbours_ang": "2 Al at 2.442, 1 Al at 2.517, 1 Al at 2.567, 2 Al at 2.643, 1 Al at 2.713, 2 Ru at 3.009, 2 Ru at 3.083, 1 Ru at 3.094", "bader_charge_e": -2.19, "moment_muB": 0.0}], "outermost_atoms_of_the_lower_face": [{"element": "Al", "depth_ang": 0.0, "moved_outwards_ang": -0.18, "moved_sideways_ang": 0.18, "neighbours_ang": "2 Ru at 2.441, 2 Ru at 2.495, 1 Al at 2.795, 2 Al at 3.014", "bader_charge_e": 1.44, "moment_muB": 0.0}, {"element": "Ru", "depth_ang": 0.4, "moved_outwards_ang": -0.12, "moved_sideways_ang": 0.11, "neighbours_ang": "1 Al at 2.499, 2 Al at 2.541, 1 Al at 2.555, 1 Al at 2.567, 1 Ru at 2.844, 2 Ru at 2.934", "bader_charge_e": -1.57, "moment_muB": 0.66}, {"element": "Al", "depth_ang": 0.82, "moved_outwards_ang": -0.1, "moved_sideways_ang": 0.1, "neighbours_ang": "2 Ru at 2.492, 1 Ru at 2.546, 2 Ru at 2.562, 1 Al at 2.842, 4 Al at 3.018", "bader_charge_e": 1.69, "moment_muB": -0.01}, {"element": "Ru", "depth_ang": 1.1, "moved_outwards_ang": 0.07, "moved_sideways_ang": 0.1, "neighbours_ang": "2 Al at 2.441, 1 Al at 2.545, 1 Al at 2.558, 2 Al at 2.627, 1 Al at 2.656, 2 Ru at 2.934, 3 Ru at 3.042", "bader_charge_e": -2.07, "moment_muB": 0.12}, {"element": "Al", "depth_ang": 1.71, "moved_outwards_ang": -0.08, "moved_sideways_ang": 0.03, "neighbours_ang": "7 Ru at 2.544, 1 Al at 2.907, 2 Al at 2.972, 2 Al at 3.022", "bader_charge_e": 1.92, "moment_muB": -0.02}], "structure": {"cell_ang": [[4.216, 0.0, 0.0], [2.108, 6.991, 0.0], [0.0, 0.0, 28.2]], "atoms_ang": ["Al -4.216 2.726 6.426", "Ru 2.108 -1.798 6.825", "Al -2.108 0.734 7.246", "Ru 4.216 -3.715 7.527", "Al 0.000 -1.243 8.132", "Ru 6.324 -5.706 8.457", "Al 2.108 -3.154 8.991", "Ru 8.431 -7.601 9.409", "Al 4.216 -5.053 9.821", "Ru 10.539 -9.527 10.325", "Al 6.324 -6.975 10.752", "Ru 12.647 -11.436 11.190", "Al 8.431 -8.888 11.652", "Ru 14.755 -13.346 12.092", "Al 10.539 -10.804 12.542", "Ru 16.863 -15.253 12.991", "Al 12.647 -12.711 13.440", "Ru 18.971 -17.160 13.890", "Al 14.755 -14.618 14.339", "Ru 21.079 -19.066 14.789", "Al 16.863 -16.524 15.238", "Ru 23.186 -20.973 15.687", "Al 18.971 -18.431 16.137", "Ru 25.294 -22.875 16.606", "Al 21.079 -20.360 17.020", "Ru 27.402 -24.765 17.445", "Al 23.186 -22.283 17.991", "Ru 29.510 -26.735 18.382", "Al 25.294 -24.173 18.824", "Ru 31.618 -28.623 19.343", "Al 27.402 -26.071 19.472", "Ru 33.726 -30.644 20.332", "Al 29.510 -28.142 20.604", "Ru 35.834 -32.647 21.105", "Al 31.618 -30.027 21.400", "Ru 37.942 -33.689 21.722"]}}, "notes_on_the_results": {"doubts": ["From either of two starts, a single point for PBEsol's value kept under half the moments of the state that it repeats, so it may be another magnetic state's.", "From either of two starts, a single point for RPBE's value kept under half the moments of the state that it repeats, so it may be another magnetic state's.", "r²SCAN gave the host's atoms at the faces moments of up to 1.01 μB, though the crystal isn't a magnet. It tends to overstate metals' magnetism."]}, "run_times": ["r²SCAN relaxation of the crystal, in VASP (2 atoms): 242 s on 16 vCPUs (AMD EPYC).", "a search of cuts and their faces on the learned potential PET-MAD (36 atoms): 391 s on 16 vCPUs (Intel Xeon).", "r²SCAN relaxation of a slab, in VASP, 3 runs (36 atoms): 5,499 to 11,995 s each on 32 vCPUs (AMD EPYC).", "r²SCAN relaxation of a slab, from a shake, in VASP (36 atoms): 8,156 s on 32 vCPUs (AMD EPYC).", "r²SCAN single point of a slab, in VASP, 4 runs (36 atoms): 1,017 to 5,998 s each on 32 vCPUs (AMD EPYC, Intel Xeon).", "r²SCAN single point of the closed cell, in VASP (36 atoms): 1,204 s on 32 vCPUs (Intel Xeon).", "r²SCAN single point of a partly opened cut, in VASP, 10 runs (36 atoms): 1,589 to 9,074 s each on 32 vCPUs (AMD EPYC, Intel Xeon).", "PBEsol relaxation of the crystal, in VASP (2 atoms): 28 s on 16 vCPUs (AMD EPYC).", "PBEsol single point of the closed cell, in VASP (36 atoms): 478 s on 32 vCPUs (AMD EPYC).", "PBEsol single point of a slab, in VASP, 4 runs (36 atoms): 2,823 to 3,912 s each on 32 vCPUs (AMD EPYC, Intel Xeon).", "PBEsol single point of a partly opened cut, in VASP (36 atoms): 1,781 s on 32 vCPUs (Intel Xeon).", "RPBE relaxation of the crystal, in VASP (2 atoms): 31 s on 16 vCPUs (AMD EPYC).", "RPBE single point of the closed cell, in VASP (36 atoms): 647 s on 32 vCPUs (AMD EPYC).", "RPBE single point of a slab, in VASP, 4 runs (36 atoms): 3,622 to 5,771 s each on 32 vCPUs (AMD EPYC, Intel Xeon).", "RPBE single point of a partly opened cut, in VASP (36 atoms): 1,299 s on 32 vCPUs (AMD EPYC).", "r²SCAN+rVV10 single point of the closed cell, in VASP (36 atoms): 1,110 s on 32 vCPUs (AMD EPYC).", "r²SCAN+rVV10 single point of a slab, in VASP, 2 runs (36 atoms): 3,700 to 8,761 s each on 32 vCPUs (Intel Xeon).", "r²SCAN+rVV10 single point of a partly opened cut, in VASP (36 atoms): 2,244 s on 32 vCPUs (Intel Xeon).", "r²SCAN phonons and stiffness of the unstrained crystal, in VASP (32 atoms): 1,253 s on 32 vCPUs (AMD EPYC)."]}